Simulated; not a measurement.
{"formula": "CsRb2KI4", "space_group": "P2/m", "property": "refractive index and optical absorption", "method": {"name": "r²SCAN with spin–orbit coupling, by independent particles, with the shift that would give HSE06's gap without the coupling, and without excitons, local fields or phonons", "program": "dft", "known_error": "In our tests it missed 15 measured gaps of compounds of Tl, Pb or Bi by 0.4 eV on average, mostly too low, and eight refractive indices were 4% too high."}, "notes": ["Each transition is smeared by 0.1 eV, which limits how well an onset is placed.", "The onsets rest on HSE06's gap, which is too narrow in such halides, and leave out excitons, which lower a real edge and so take back part of that error. In our tests on five, that gap lay from 1.5 eV under the measured edge of absorption to 0.3 above it.", "The remaining notes are on the crystal's structure and ground state.", "The gap of a halide in r²SCAN+rVV10 is typically 25 to 35% too narrow, by our tests.", "With spin–orbit coupling a gap in r²SCAN+rVV10 is usually too narrow, so it needn't be nearer the real one than the gap without."], "structure": {"cell": {"a": 8.972, "b": 5.179, "c": 9.011, "beta": 109.37}, "sites": [["Cs", "1a", 0, 0, 0], ["Rb", "1e", 0.5, 0.5, 0], ["Rb", "1g", 0.5, 0, 0.5], ["K", "1f", 0, 0.5, 0.5], ["I", "2m", 0.2472, 0, 0.7375], ["I", "2n", 0.256, 0.5, 0.2644]], "relaxed_in": "r²SCAN+rVV10", "starting_structure": "a calculated one from the Alexandria database"}, "values": {"refractive_index_at_long_wavelengths": 1.7, "electronic_permittivity": 2.91, "refractive_index_at_589_nm": 1.74, "birefringence_at_long_wavelengths": 0.002, "birefringence_at_589_nm": 0.002, "abbe_number": 26, "onset_of_direct_absorption_at_1_per_μm_eV": 4.62, "onset_above_band_gap_eV": 0.04, "onset_of_direct_absorption_at_10_per_μm_eV": 5.43, "direct_absorption_at_589_nm_per_μm": 0, "efficiency_of_an_ideal_solar_cell_0.5_μm_thick_by_direct_absorption_percent": 0.0}, "ground_state": {"method": "r²SCAN+rVV10", "program": "dft", "energy_above_hull_meV_per_atom": 21, "magnetic_order": "none"}, "notes_on_the_results": {"notes": ["Every transition is moved up by 0.39 eV, which without the coupling would make the least direct gap 4.89 eV, as in HSE06. The coupling narrows r²SCAN's least direct gap by 0.31 eV, to 4.19 eV, which the shift makes 4.58 eV. It narrows r²SCAN's band gap by 0.31 eV, and the same change turns the 4.89 eV in HSE06 into 4.58 eV.", "The polarisations' onsets lie close together: their spread, from where one reaches 1 per μm to where all do, is 0.01 eV.", "Up to 12 eV, the mean ε₂, smoothed by 0.1 eV, has peaks of 4.2 at 6.8 eV and 4.4 at 8.5 eV.", "Without the coupling, by the same functional and shift, absorption would reach 1 per μm at 4.90 eV, which is 0.01 eV above its band gap of 4.89 eV; the index at 589 nm would be 1.74; the Abbe number would be 27.0; a film's efficiency would be 0.0%."]}, "run_times": {"this_property": ["r²SCAN single point, 2 runs (8 atoms): 14 s (32 k-points) and 17 s (96 k-points) on 4 vCPUs (Intel Xeon).", "r²SCAN single point with band energies, 2 runs (8 atoms, 32 k-points): 10 s (bands at 5 k-points) and 39 s (bands at 46 k-points) on 4 vCPUs (Intel Xeon).", "HSE06 single point with band energies (8 atoms, 18 k-points, bands at 6 k-points): 23 s on 16 vCPUs (Intel Xeon).", "r²SCAN+SOC single point with band energies (8 atoms, 32 k-points, with a search for the band edges over many further k-points): 12 s on 16 vCPUs (Intel Xeon).", "r²SCAN+SOC single point with independent-particle optics (8 atoms, 45 k-points, 1,215-point k-mesh for the optics, 234 bands): 7.9 min on 16 vCPUs (Intel Xeon).", "r²SCAN single point with independent-particle optics (8 atoms, 45 k-points, 1,215-point k-mesh for the optics, 117 bands): 79 s on 16 vCPUs (Intel Xeon).", "r²SCAN single point with independent-particle optics (8 atoms, 48 k-points, 117 bands, k·p interpolation between the k-points): 79 s on 4 vCPUs (Intel Xeon).", "Together these used 2.8 vCPU-hours."]}}